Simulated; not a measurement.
{"series": "Defects on In's site in InAs, at a charge of −1, as scatterers of heat", "what_changes": "the guest", "about": "These values are gathered from the members' own records, and the series may have further members that aren't given here. A pair of members is compared in the methods that have both. The methods disagree on it if two put it in opposite orders, each by more than any stated margin, and it's otherwise too close to tell if one is within that margin. Signs are counted likewise. A percentage is null where the mean size is within the margin. Agreement between methods doesn't show that they're right.", "quantities": [{"quantity": "the thermal resistivity that 1e20 defects per cm³ add at 300 K, in m K/kW", "methods_and_checks": ["Each value is from VASP's force constants in that method, our T-matrix for one defect, and phono3py's Boltzmann equation, with our own sum over the three lowest branches. HSE06 and PBEsol take part of their force constants from r²SCAN, so the three aren't independent. Scattering by free carriers is left out, and for dopants that give them the measured added resistivity is typically four times r²SCAN's. For other impurities r²SCAN's is typically off by a factor of 1.6, either way. Both missed our pass mark of 1.5. Defects nearly always lower the conductivity, so the tally of signs says little here."], "members": [{"member": "Be", "r²SCAN": 16.6, "HSE06": 14.5, "PBEsol": 18.9}, {"member": "Mg", "r²SCAN": 13.9, "HSE06": 12.8, "PBEsol": 17.5}, {"member": "Ca", "r²SCAN": 40.7, "HSE06": 36.2, "PBEsol": 50.0}, {"member": "Mn", "r²SCAN": 12.3, "HSE06": 10.7, "PBEsol": 16.6}, {"member": "Co", "r²SCAN": 10.7, "HSE06": 8.79, "PBEsol": 14.4}, {"member": "Zn", "r²SCAN": 6.88, "HSE06": 5.45, "PBEsol": 8.41}, {"member": "Cd", "r²SCAN": 8.14, "HSE06": 6.84, "PBEsol": 8.11}], "agreement": {"all methods": {"on_each_member's_sign": {"agree": 7, "disagree": 0}, "on_each_pair's_order": {"agree": 20, "disagree": 1}}, "HSE06 against r²SCAN": {"on_each_member's_sign": {"agree": 7, "disagree": 0}, "on_each_pair's_order": {"agree": 21, "disagree": 0}, "mean_difference": -1.99, "mean_absolute_difference_as_percent_of_the_mean_size": 12.8, "mean_absolute_difference_in_changes_between_members_as_percent_of_their_mean_size": 10.1}, "PBEsol against r²SCAN": {"on_each_member's_sign": {"agree": 7, "disagree": 0}, "on_each_pair's_order": {"agree": 20, "disagree": 1}, "mean_difference": 3.53, "mean_absolute_difference_as_percent_of_the_mean_size": 22.7, "mean_absolute_difference_in_changes_between_members_as_percent_of_their_mean_size": 28.7}}}, {"quantity": "the fall in the conductivity, as a mean over directions, at 300 K with 1e20 defects per cm³, in per cent", "methods_and_checks": ["Each value is from VASP's force constants in that method, our T-matrix for one defect, and phono3py's Boltzmann equation, with our own sum over the three lowest branches. HSE06 and PBEsol take part of their force constants from r²SCAN, so the three aren't independent. Scattering by free carriers is left out, and for dopants that give them the measured added resistivity is typically four times r²SCAN's. For other impurities r²SCAN's is typically off by a factor of 1.6, either way. Both missed our pass mark of 1.5. Defects nearly always lower the conductivity, so the tally of signs says little here."], "members": [{"member": "Be", "r²SCAN": 29.5, "HSE06": 29.2, "PBEsol": 29.0}, {"member": "Mg", "r²SCAN": 26.0, "HSE06": 26.7, "PBEsol": 27.4}, {"member": "Ca", "r²SCAN": 50.8, "HSE06": 50.7, "PBEsol": 51.9}, {"member": "Mn", "r²SCAN": 23.8, "HSE06": 23.3, "PBEsol": 26.4}, {"member": "Co", "r²SCAN": 21.4, "HSE06": 20.0, "PBEsol": 23.7}, {"member": "Zn", "r²SCAN": 14.8, "HSE06": 13.4, "PBEsol": 15.4}, {"member": "Cd", "r²SCAN": 17.1, "HSE06": 16.3, "PBEsol": 14.9}], "agreement": {"margin": 1.0, "all methods": {"on_each_member's_sign": {"agree": 7, "disagree": 0}, "on_each_pair's_order": {"agree": 19, "disagree": 0, "too_close_to_tell": 2}}, "HSE06 against r²SCAN": {"on_each_member's_sign": {"agree": 7, "disagree": 0}, "on_each_pair's_order": {"agree": 21, "disagree": 0}, "mean_difference": -0.543, "mean_absolute_difference_as_percent_of_the_mean_size": 2.8, "mean_absolute_difference_in_changes_between_members_as_percent_of_their_mean_size": 6.8}, "PBEsol against r²SCAN": {"on_each_member's_sign": {"agree": 7, "disagree": 0}, "on_each_pair's_order": {"agree": 19, "disagree": 0, "too_close_to_tell": 2}, "mean_difference": 0.757, "mean_absolute_difference_as_percent_of_the_mean_size": 5.8, "mean_absolute_difference_in_changes_between_members_as_percent_of_their_mean_size": 15.1}}}, {"quantity": "the guest's mean stiffness against being moved alone, as a change in per cent from that of the atom that it replaces", "methods_and_checks": ["Each value is from VASP's force constants in that method, our T-matrix for one defect, and phono3py's Boltzmann equation, with our own sum over the three lowest branches. HSE06 and PBEsol take part of their force constants from r²SCAN, so the three aren't independent. Scattering by free carriers is left out, and for dopants that give them the measured added resistivity is typically four times r²SCAN's. For other impurities r²SCAN's is typically off by a factor of 1.6, either way. Both missed our pass mark of 1.5."], "members": [{"member": "Be", "r²SCAN": -35.0, "HSE06": -34.0, "PBEsol": -28.0}, {"member": "Mg", "r²SCAN": -26.0, "HSE06": -28.0, "PBEsol": -26.0}, {"member": "Ca", "r²SCAN": -20.0, "HSE06": -22.0, "PBEsol": -21.0}, {"member": "Mn", "r²SCAN": -20.0, "HSE06": -23.0, "PBEsol": -14.0}, {"member": "Co", "r²SCAN": -4.0, "HSE06": -11.0, "PBEsol": 15.0}, {"member": "Zn", "r²SCAN": -34.0, "HSE06": -34.0, "PBEsol": -29.0}, {"member": "Cd", "r²SCAN": -29.0, "HSE06": -30.0, "PBEsol": -26.0}], "agreement": {"margin": 2.0, "all methods": {"on_each_member's_sign": {"agree": 6, "disagree": 1}, "on_each_pair's_order": {"agree": 16, "disagree": 0, "too_close_to_tell": 5}}, "HSE06 against r²SCAN": {"on_each_member's_sign": {"agree": 7, "disagree": 0}, "on_each_pair's_order": {"agree": 18, "disagree": 0, "too_close_to_tell": 3}, "mean_difference": -2.0, "mean_absolute_difference_as_percent_of_the_mean_size": 9.5, "mean_absolute_difference_in_changes_between_members_as_percent_of_their_mean_size": 23.8}, "PBEsol against r²SCAN": {"on_each_member's_sign": {"agree": 6, "disagree": 1}, "on_each_pair's_order": {"agree": 16, "disagree": 0, "too_close_to_tell": 5}, "mean_difference": 5.57, "mean_absolute_difference_as_percent_of_the_mean_size": 24.4, "mean_absolute_difference_in_changes_between_members_as_percent_of_their_mean_size": 59.2}}}]}